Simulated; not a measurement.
{"formula": "Nb2Mn3Si", "space_group": "P6_3/mmc", "property": "altermagnetism and spin splitting", "method": {"name": "r²SCAN", "program": "dft", "known_error": "Its classing of a given order agreed with a second analysis for all 137 antiferromagnets in our tests, so it is as sure as the calculated order and structure."}, "notes": ["The remaining notes are on the crystal's structure and ground state.", "r²SCAN can give a metal moments that are too large, or that the real one lacks, and can choose the wrong order."], "caution": "The crystal's structure or ground state is in some doubt; see the notes after the results.", "values": {"is_altermagnet": false, "largest_spin_moment_within_a_sphere_μB": 2.11, "best_other_order_less_best_altermagnet_meV_per_magnetic_atom": -3.3}, "structure": {"cell": {"a": 4.908, "c": 7.86}, "sites": [["Nb", "4f", "1/3", "2/3", 0.0638], ["Mn", "6h", 0.8298, 0.6596, 0.25], ["Si", "2a", 0, 0, 0]], "relaxed_in": "r²SCAN", "starting_structure": "a calculated one, made by putting other elements into a structure from the Materials Project or the Crystallography Open Database and relaxing it with the learned potential PET-OMat"}, "ground_state": {"method": "r²SCAN", "program": "dft", "energy_above_hull_meV_per_atom": 21, "magnetic_order": "antiferromagnetic", "kind_of_order_is_decided_in_this_method": false}, "notes_on_the_results": {"notes": ["In the calculated order, spins are parallel out to 2.51 Å, and opposed in all of the Mn–Mn pairs at 4.19 Å and in none at 4.25 Å. The real crystal's pattern can be another.", "It isn't an altermagnet, since an inversion takes one spin's atoms to the other's, which makes the two spins' bands the same at every k-point. Of the orders that were searched, the best altermagnet lies within 4 meV per Mn of it, which is too close to rank.", "The remaining notes are on the crystal's structure and ground state.", "The magnetic order is undecided, since the lowest states are too close to rank with confidence."]}}